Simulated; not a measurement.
{"conductor": "Os (hcp)", "boundary": "Σ13 (31-40)[0001] symmetric tilt boundary", "disorientation_deg": 27.8, "series": ["The resistance of grain boundaries in Os (hcp): symmetric tilt about [0001]", "The resistance of grain boundaries in Os (hcp): twins by 180° about the boundary's normal", "The resistance of the Σ13 (31-40)[0001] symmetric tilt boundary in hcp conductors"], "method": "Landauer transmission at zero bias between two semi-infinite perfect crystals, from plane-wave PAW DFT in our DFT code, in r²SCAN, PBEsol, LAK (the meta-GGA of Lebeda, Aschebrock and Kümmel) and PBEsol+SOC (with spin–orbit coupling), all on one structure. The junction's potential comes from a slab of 146 atoms, with about 15 Å or more of each crystal, k-points that span 38 Å or more, a Gaussian smearing of 0.1 eV and no search for lower electronic states. Each crystal's potential comes from a bulk run of its own. The plane waves fade out smoothly around 540 eV in r²SCAN, 330 eV in PBEsol, 570 eV in LAK and 330 eV in PBEsol+SOC. The conductance per area, G, is averaged over the electrons' energies at 300 K, with the atoms at rest, and is summed over 318 inequivalent k-points in r²SCAN, which the program refined. With G₁ and G₂ the perfect crystals' ballistic conductances, the specific resistance is 1/G − (1/G₁ + 1/G₂)/2, a formula that takes the arriving electrons' directions to be randomised. 1 fΩ m² is 10⁻¹⁵ Ω m². In r²SCAN, PBEsol, LAK and PBEsol+SOC we left out the program's second self-consistent run, at 300 K and on refined k-points.", "structure_found_by": "The clean boundary is flat, ordered and at 0 K. 620 trials on interatomic potentials, ranked by the learned potential PET-MAD, proposed its forms. r²SCAN relaxed the best in a periodic bicrystal, whose boundaries are about 12 Å apart, and this is the lowest that ended soundly, or the simplest that ties with it. It was then set between two perfect crystals at r²SCAN's lattice, which were held at the offset of that bicrystal's grains, and r²SCAN relaxed the 18 Å between them again, in a slab with about 7 Å or more of each.", "tests": "On 15 ordered grain boundaries in 11 conductors, 25 Å of each crystal in the slab changed the resistance by at most 0.5%. Relaxing a region about 10 Å thicker around each of those boundaries changed its resistance by at most 2%. As a second code, SIESTA with TBtrans repeated 200 of our smaller ordered boundaries in PBEsol, on the same structures and by the same formula. Of those, 95 had a guest, and 183 were drawn at random. It gave no result on 2 more. Our DFT code's whole resistance differed from SIESTA's by a median 1.3%, and by at most 20%.", "lab_check": "This method missed its lab check. As a share of what measured polycrystals show for each boundary crossed, which is itself uncertain by up to twofold, the median resistance of clean coincidence boundaries was about 90% in Al, 20% in Cu and 20% in Ni. Against less certain measurements it was about 50% in Au and 80% in Mo. Aluminium's coherent twin resisted 9 times as much as in its one measurement, in each of two programs. Earlier studies by this method missed too, as real boundaries in bulk metals resisted more than the calculated ones.", "doubts": ["Some of these results are doubtful; see the notes after them."], "results": {"r²SCAN": {"specific_resistance_fOhm_m2": 1.11, "conductance_per_fOhm_m2": 0.5052, "perfect_crystal's_ballistic_conductance_per_fOhm_m2": 1.15, "percent_of_channels_reflected": 56.2, "program's_estimate_of_the_k_sum's_error_in_the_conductance_percent": 0.7}, "PBEsol": {"specific_resistance_fOhm_m2": 1.09, "conductance_per_fOhm_m2": 0.5118, "perfect_crystal's_ballistic_conductance_per_fOhm_m2": 1.16, "percent_of_channels_reflected": 56.0, "program's_estimate_of_the_k_sum's_error_in_the_conductance_percent": 0.7}, "LAK": {"specific_resistance_fOhm_m2": 1.19, "conductance_per_fOhm_m2": 0.4788, "perfect_crystal's_ballistic_conductance_per_fOhm_m2": 1.11, "percent_of_channels_reflected": 56.7, "program's_estimate_of_the_k_sum's_error_in_the_conductance_percent": 0.8}, "PBEsol+SOC": {"specific_resistance_fOhm_m2": 1.17, "conductance_per_fOhm_m2": 0.4799, "perfect_crystal's_ballistic_conductance_per_fOhm_m2": 1.1, "percent_of_channels_reflected": 56.4, "program's_estimate_of_the_k_sum's_error_in_the_conductance_percent": 0.8}}, "range_across_methods_as_percent_of_their_mean": 8.0, "resistivity_that_one_such_boundary_across_a_line_every_10_nm_would_add_uOhm_cm": {"r²SCAN": 11.1, "PBEsol": 10.9, "LAK": 11.9, "PBEsol+SOC": 11.7}, "copper_calculated_likewise": {"boundary": "Σ5 (210)[001] symmetric tilt boundary", "specific_resistance_fOhm_m2": {"r²SCAN": 0.142, "PBEsol": 0.14, "LAK": 0.146}, "this_boundary's_over_that": {"r²SCAN": 7.8, "PBEsol": 7.8, "LAK": 8.2}}, "the_boundary": {"about": "In r²SCAN, for the clean boundary in the periodic bicrystal. A bond joins atoms within 3.28 Å. An atom is disturbed if its neighbours lie, as a root mean square, over a tenth of the shortest bond from their places in either grain.", "lattice_constants_A": [2.738, 2.738, 4.318], "energy_J_m2": 2.424, "excess_volume_A3_per_A2": 0.35, "repeat's_area_A2": 42.6, "the_boundary's_plane_is": "a glide plane", "disturbed_atoms_per_nm2": 32.8, "net_bonds_missing_per_nm2": 9.4, "shortest_distances_A": {"bicrystal": {"Os–Os": 2.45}, "bulk": {"Os–Os": 2.68}}}, "its_electrons": {"method": "r²SCAN", "percent_reflected_at_0.15_eV_below_the_Fermi_level_at_it_and_0.15_eV_above": [57, 56, 56], "least_and_most_Bader_charge_e": {"between_the_crystals": {"Os": [-0.06, 0.04]}, "in_the_lower_crystal": {"Os": 0.0}}}, "structure": {"repeat_in_the_plane_A": [[4.3175, 0.0, 0.0], [0.0, 9.8721, 0.0]], "lower_crystal": {"fills_the_heights_below_A": 3.134, "vectors_A": [[4.3175, 0.0, 0.0], [0.0, 9.8721, 0.0], [0.0, -2.6579, 0.6576]], "atoms_A": [["Os", 1.079, 6.645, 5.874], ["Os", -1.079, 8.163, 6.313]]}, "atoms_between_A": [["Os", 1.079, 7.406, 3.251], ["Os", 3.238, 8.922, 3.676], ["Os", 1.079, 4.741, 3.904], ["Os", 3.238, 6.259, 4.343], ["Os", 1.079, 2.08, 4.569], ["Os", 3.238, 3.603, 4.989], ["Os", 1.079, 9.297, 5.208], ["Os", 3.238, 0.938, 5.676], ["Os", 1.079, 6.638, 5.885], ["Os", 3.238, 8.161, 6.291], ["Os", 1.079, 3.984, 6.502], ["Os", 3.238, 5.496, 7.011], ["Os", 1.079, 1.32, 7.226], ["Os", 3.238, 2.843, 7.594], ["Os", 1.079, 8.571, 7.801], ["Os", 3.238, 0.189, 8.37], ["Os", 1.079, 5.886, 8.539], ["Os", 3.238, 7.419, 8.897], ["Os", 1.079, 3.267, 9.104], ["Os", 3.238, 4.733, 9.622], ["Os", 1.079, 0.548, 9.912], ["Os", 3.238, 2.086, 10.189], ["Os", 1.079, 7.789, 10.328], ["Os", 3.238, 9.288, 11.126], ["Os", 1.079, 5.083, 11.264], ["Os", 3.238, 6.608, 11.505], ["Os", 1.079, 2.626, 11.619], ["Os", 1.079, 7.563, 12.756], ["Os", 3.238, 1.672, 12.87], ["Os", 1.079, 0.147, 13.111], ["Os", 3.238, 4.352, 13.248], ["Os", 1.079, 2.853, 14.047], ["Os", 3.238, 7.022, 14.186], ["Os", 1.079, 5.484, 14.463], ["Os", 3.238, 9.669, 14.752], ["Os", 1.079, 8.203, 15.271], ["Os", 3.238, 2.483, 15.478], ["Os", 1.079, 0.95, 15.836], ["Os", 3.238, 5.125, 16.005], ["Os", 1.079, 3.635, 16.573], ["Os", 3.238, 7.779, 16.78], ["Os", 1.079, 6.256, 17.148], ["Os", 3.238, 0.56, 17.363], ["Os", 1.079, 8.92, 17.872], ["Os", 3.238, 3.225, 18.084], ["Os", 1.079, 1.702, 18.489], ["Os", 3.238, 5.874, 18.699], ["Os", 1.079, 4.361, 19.167], ["Os", 3.238, 8.539, 19.386], ["Os", 1.079, 7.016, 19.806], ["Os", 3.238, 1.323, 20.032], ["Os", 1.079, 9.677, 20.47], ["Os", 3.238, 3.986, 20.699], ["Os", 1.079, 2.47, 21.124]], "upper_crystal": {"fills_the_heights_above_A": 21.241, "vectors_A": [[-4.3175, 0.0, 0.0], [0.0, -9.8721, 0.0], [0.0, 2.6579, 0.6576]], "atoms_A": [["Os", 3.238, 3.227, 18.062], ["Os", 5.397, 1.709, 18.5]]}}, "notes_on_the_results": {"doubts": ["In the transmission's longer slab r²SCAN leaves a force of 0.11 eV/Å on a relaxed atom."]}, "run_times": ["r²SCAN relaxation between two leads, in our DFT code (96 atoms): 297 s on 32 vCPUs (AMD EPYC 9755).", "r²SCAN transmission in our DFT code (146 atoms): 98 s on one H100.", "PBEsol transmission in our DFT code (146 atoms): 73 s on one H100.", "LAK transmission in our DFT code (146 atoms): 114 s on one H100.", "PBEsol+SOC transmission in our DFT code (146 atoms): 440 s on one H100."]}